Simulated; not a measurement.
{"formula": "Sc7Cl10", "space_group": "C2/m", "property": "refractive index and optical absorption", "method": {"name": "r²SCAN by independent particles, moved to HSE06's gap, without excitons, local fields, phonons or spin–orbit coupling", "program": "dft", "known_error": "We have no test on magnets, and in our tests on 54 other crystals with direct gaps over 1.2 eV, it missed the refractive index measured below the gap by 3% on average."}, "notes": ["The onsets share the error of HSE06's gap. We have no test on such magnets, and in our tests on 44 magnetic insulators of 3d metals HSE06 missed the measured gap by 0.7 eV on average.", "The remaining notes are on the crystal's structure and ground state.", "r²SCAN can choose the wrong magnetic order, or give one to a crystal that really has none."], "caution": "Some of these results are doubtful; see the notes after them.", "values": {"refractive_index_at_long_wavelengths": 3.03, "electronic_permittivity": 9.19, "refractive_index_at_589_nm": 2.44, "refractive_index_at_589_nm_by_polarisation": {"at 44° from a": 2.54, "at 45° from c": 2.2, "at 7° from b": 2.61}, "birefringence_at_long_wavelengths": 0.938, "birefringence_at_589_nm": 0.414, "abbe_number": null, "onset_of_direct_absorption_at_1_per_μm_eV": 0.54, "onset_above_band_gap_eV": 0.0, "onset_of_direct_absorption_at_10_per_μm_eV": 1.27, "direct_absorption_at_589_nm_per_μm": 30, "efficiency_of_an_ideal_solar_cell_0.5_μm_thick_by_direct_absorption_percent": 16.4}, "structure": {"cell": {"a": 18.981, "b": 3.55, "c": 12.334, "beta": 91.31}, "sites": [["Sc", "2a", 0, 0, 0], ["Sc", "4i", 0.1849, 0, 0.531], ["Sc", "4i", 0.3092, 0, 0.7048], ["Sc", "4i", 0.3316, 0, 0.2471], ["Cl", "4i", 0.1028, 0, 0.3571], ["Cl", "4i", 0.1086, 0, 0.8759], ["Cl", "4i", 0.2172, 0, 0.1449], ["Cl", "4i", 0.4121, 0, 0.4043], ["Cl", "4i", 0.4431, 0, 0.883]], "relaxed_in": "r²SCAN", "starting_structure": "a measured one from the Crystallography Open Database"}, "ground_state": {"method": "r²SCAN", "program": "dft", "energy_above_hull_meV_per_atom": 16, "magnetic_order": "ferrimagnetic", "kind_of_order_is_decided_in_this_method": false}, "notes_on_the_results": {"notes": ["Every transition is moved up by 0.34 eV, which makes the least direct gap 0.54 eV, as in HSE06. That is also its band gap.", "The transition across r²SCAN's least direct gap is weak: its Kane energy 2|p|²/m is 0.04 eV, as a mean over polarisations. The first transition at that point whose mean Kane energy is 1 eV or more lies 1.51 eV higher.", "Some polarisation reaches 1 per μm at 0.54 eV, and at 0.85 eV all of them do, a spread of 0.32 eV. The first polarisation lies at 14° from b and the last at 25° from a, 87° apart.", "Up to 8 eV, the mean ε₂, smoothed, has peaks of 5.0 at 0.7 eV, 6.9 at 2.0 eV and 1.8 at 4.7 eV.", "Light of 589 nm lies above the direct gap, so the index there is the real part of a complex one, which we haven't tested and which can change fast with the wavelength. The mean index doesn't rise from 656 nm to 486, where it is 2.74 and 1.67, so it has no Abbe number.", "Sunlight (AM1.5G) offers 65.6 mA/cm² above the band gap of 0.53 eV, of which a film 500 nm thick on a mirror, with no reflection at its front, absorbs 65.4. With only the radiative loss of a perfect absorber with that gap, a film's efficiency would be 16.4%. That is as uncertain as the absorption near the edge.", "The shift exceeds the gap that it corrects, so the strength of the absorption near the edge is uncertain. Where that absorption is strong, the index is uncertain too, even at long wavelengths. In a magnet one shift for all transitions is crude, and those within an ion's own shell, which colour many such crystals, are missing. Its magnetic order, with its orbitals, has less symmetry than the given structure, and so adds to any difference between polarisations. Domains, or warmth, would average that part out. Local fields would lower the index and the absorption most for light polarised perpendicular to its layers. In our tests on four layered semiconductors, that index less the one within the layers was 0.2 to 0.6 too high, so a large birefringence may be half the real one, and a small one many times too small or of the wrong sign.", "The remaining notes are on the crystal's structure and ground state.", "The magnetic order is undecided, since most of the net moment is that of Sc spins, alone or in chains or layers, on which the other spins' couplings largely cancel, and no order was obtained that differs only in that these alternate.", "The pattern of the opposed spins is in doubt, since the order that was lowest in rougher runs seems to lack a change of structure by which the ground state gained.", "In its magnetic order, a distortion shifts atoms by up to 0.08 Å, which is averaged out in the structure that is given.", "In r²SCAN, a gap as narrow as this crystal's is often half the real one, or less."]}, "run_times": {"this_property": ["HSE06 single point with band energies, 2 runs (68 atoms, 4 k-points, spin-polarised): 4.1 min (bands at 2 k-points) and 8.6 min (bands at 7 k-points) on 32 vCPUs (AMD EPYC).", "r²SCAN single point with independent-particle optics (68 atoms, 36 k-points, 442 empty bands, spin-polarised): 6.8 h on 32 vCPUs (Intel Xeon).", "r²SCAN single point with independent-particle optics (68 atoms, 36 k-points, 1 k-point for the optics, 223 empty bands, spin-polarised): 22 min on 16 vCPUs (AMD EPYC).", "Together these used 229 vCPU-hours."]}}